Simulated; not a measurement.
{"layers_of": "iPr-amd", "formula": "C8H17N2", "series": "Only the coverage changes.", "abbreviations": {"iPr-amd": "N,N'-diisopropylacetamidinate, C8H17N2"}, "face": "CoSi₂(111)", "about": "Part of a network of reactions for the thermal atomic layer deposition of CoSi2 on itself. The slab was cut from the crystal at rev-vdW-DF2's lattice (a = 5.349 Å), and is 10.7 Å thick, with its lowest 50% of atoms held and Si outermost. In rev-vdW-DF2 it had the lowest surface energy of 18 endings of 9 low-index faces that aren't polar, each in its smallest cell, at chemical potentials midway between those of the film's equilibria with its two neighbouring solids. In rev-vdW-DF2's tests of this slab with Cl, CO and an adatom, a finer k-mesh than the energies' moved an energy of adsorption by up to 0.02 eV (1.6%), a wider cell (where the site was the same) by 0.01 eV (1.2%), and more held layers by 0.09 eV (7.5%), where the percentages are of those energies' mean size.", "method": "Plane-wave PAW DFT in our DFT code. rev-vdW-DF2 made the structures and vibrations, from starts that learned potentials proposed, and r²SCAN+rVV10, optB88-vdW and RPBE are single points on those structures. optB88-vdW is close kin to rev-vdW-DF2, so their agreement shows little. RPBE has no dispersion, so it binds large fragments too weakly, to the slab and to each other. A star marks what is adsorbed. Energies are electronic, with no zero-point energy unless they say so. PET-MAD ran with D3 dispersion. The slab is Co48Si96, with its lowest 72 atoms held, in a cell of 1.49 nm² by 32.5 Å, with a dipole correction. Its k-mesh is 2×2 shifted for structures and 3×3 shifted for energies, which are extrapolated from a Gaussian smearing of 0.2 eV. Each energy had a search for lower electronic states. rev-vdW-DF2's also tested for a magnet, and the other methods have spin only where it found one. Each layer is the lowest that was found with every copy whole and touching the slab, and with no atom of the slab over about 1.8 Å from its site. It has to repeat with the cell, so an order that doesn't fit is missed. Copies may not come within bonding distance, of about 1.25 single bonds, except by metal, Si or B atoms, or as bare P. Nothing here tests a layer against breaking up, or against a compound of the film. The cell holds only a few copies, and some counts can't pack evenly in it. So where the binding jumps, and by how much, depends on the cell as well as on the ligand. ", "known_errors": ["Against 9 binding energies of H, O and small molecules on Ru, Rh and Ir, derived from measurements, the mean absolute error was 0.33 eV (29% of the mean size) in rev-vdW-DF2, 0.49 (43%) in r²SCAN+rVV10, 0.33 (29%) in optB88-vdW and 0.29 (25%) in RPBE. In rev-vdW-DF2, all of them were too strong. RPBE's error is mostly that of NH₃ and two alkanes, which it binds too weakly or not at all. In rev-vdW-DF2, 7 differences between them of over 0.2 eV (0.61 on average) were 25% off, and 100% had the right sign. So rev-vdW-DF2 missed our pass mark (0.2 eV and 25%, with differences under 50% off and 85% right in sign). Trends between faces are barely tested. No measured case had a halogen, a precursor or a large ligand, or was on Mo or a compound.", "Against the 7 densest layers seen in vacuum on Ru and Rh, the mean absolute error was 0.10 of a layer (17% of the mean size) in rev-vdW-DF2, 0.14 (23%) in r²SCAN+rVV10, 0.10 (17%) in optB88-vdW and 0.08 (14%) in RPBE. Ours end where one more molecule binds by under 30 kT, partly at assumed temperatures, and Cl's and Br's were 56% and 31% too dense in rev-vdW-DF2, though slow sticking may limit the measured ones. Against 2 measured falls of binding with coverage on Ru, the mean absolute error was 0.18 eV (41% of the mean size) in rev-vdW-DF2, 0.15 (34%) in r²SCAN+rVV10, 0.18 (40%) in optB88-vdW and 0.07 (16%) in RPBE. So rev-vdW-DF2 met our pass mark (20% in the layers, and 0.2 eV and 50% in the falls). No measured case was of a large ligand, or on Mo or a compound.", "For 42 random fragments and faces, a search twice as long from another seed differed by 0.010 eV a copy on average over 216 counts (4% of their mean change with coverage), and 0.24 at worst, where no atom of the slab had moved by over 0.8 Å. Where one had, it was 0.037 eV a copy on average over 69 counts (11% of their mean change with coverage), and 0.23 at worst.", "In 54 random cases with no spin in the narrower cells, VASP's r²SCAN+rVV10 gave the changes in a copy's mean energy with coverage within 0.011 eV of this program's on average (2.4% of their mean size), and 0.05 eV at worst."], "search": "At each count the learned potential PET-MAD began 80 to 128 relaxations, of ordered and random arrangements and of changes to the lowest. Another learned potential also ranked the lowest, with short anneals. DFT relaxed up to 4 of each count, and a lower one may exist.", "reaction": "8 CH4(g) + 2 NH3(g) → iPr-amd* + 10.5 H2(g)", "how_to_read": "A further copy's energy is the mean for those added since the row before. Structures have z from the clean slab's highest atom, and leave out H. Distances between copies leave out H.", "clean_face_in_rev-vdW-DF2": {"sides_Å": [[13.1, 0.0], [-6.55, 11.35]], "repeats_of_its_smallest_cell": 12, "work_function_eV": 5.15, "highest_atoms_Å": "Si -2.18 7.56 -1.45; Si 4.37 0.00 -1.45; Si 1.09 1.89 -1.45; Si 1.09 5.67 -1.45; Si 1.09 9.46 -1.45; Si 4.37 3.78 -1.45; Si 4.37 7.56 -1.45; Si 10.92 0.00 -1.45; Si 7.64 1.89 -1.45; Si 7.64 5.67 -1.45; Si -5.46 9.46 -1.45; Si -2.18 3.78 -1.45; Co -1.09 5.67 -0.69; Co -1.09 9.45 -0.69; Co 2.18 0.00 -0.69; Co 2.18 3.78 -0.69; Co 2.18 7.56 -0.69; Co 5.46 1.89 -0.69; Co 5.46 5.67 -0.69; Co 5.46 9.45 -0.69; Co 8.73 0.00 -0.69; Co 8.73 3.78 -0.69; Co -4.37 7.56 -0.69; Co -1.09 1.89 -0.69; Si -3.28 5.67 0.00; Si -3.28 9.45 0.00; Si 0.00 0.00 0.00; Si 0.00 3.78 0.00; Si 0.00 7.56 0.00; Si 3.27 1.89 0.00; Si 3.27 5.67 0.00; Si 3.27 9.45 0.00; Si 6.55 0.00 0.00; Si 6.55 3.78 0.00; Si 6.55 7.56 0.00; Si 9.82 1.89 0.00"}, "layers": [{"copies": 1, "per_nm²": 0.7, "each_further_copy_eV": {"rev-vdW-DF2": 5.25, "r²SCAN+rVV10": 5.83, "optB88-vdW": 5.13, "RPBE": 8.76, "range": "3.63 eV, 58% of their mean size (0.70 eV without RPBE)", "signs": "agree"}, "in_rev-vdW-DF2": {"copies_by_their_bonds": {"N to 1 Co and 1 Si; N to 1 Si": 1}, "bonds_to_the_slab_Å": {"N–Co": "2.10", "N–Si": "1.89 to 1.90"}, "mean_bader_charge_e": -0.81, "work_function_eV": 3.86, "largest_move_of_a_slab_atom_Å": 0.16, "structure_Å": "C 4.43 8.12 3.17; C 3.61 7.48 2.09; N 3.73 6.22 1.76; C 4.32 5.13 2.60; C 3.31 4.75 3.68; C 5.73 5.34 3.17; N 2.70 8.29 1.36; C 1.61 8.86 2.26; C 0.94 7.75 3.07; C 1.99 10.05 3.15"}}, {"copies": 2, "per_nm²": 1.3, "each_further_copy_eV": {"rev-vdW-DF2": 5.41, "r²SCAN+rVV10": 6.15, "optB88-vdW": 5.16, "RPBE": 8.86, "range": "3.70 eV, 58% of their mean size (0.99 eV without RPBE)", "signs": "agree"}, "mean_of_all_copies_eV": {"rev-vdW-DF2": 5.33, "r²SCAN+rVV10": 5.99, "optB88-vdW": 5.14, "RPBE": 8.81}, "in_rev-vdW-DF2": {"copies_by_their_bonds": {"N to 1 Co; N to 1 Si": 2}, "bonds_to_the_slab_Å": {"N–Co": "2.05", "N–Si": "1.81"}, "to_the_nearest_other_copy_Å": "3.97", "mean_bader_charge_e": -0.71, "work_function_eV": 3.42, "largest_move_of_a_slab_atom_Å": 0.38, "structure_Å": "C -0.35 1.16 3.97; C -0.49 1.04 2.48; N 0.06 -0.02 1.85; C 0.73 -1.17 2.51; C -0.22 -2.11 3.26; C 1.99 -0.80 3.31; N -1.09 1.98 1.74; C -1.78 3.14 2.38; C -3.06 2.76 3.16; C -0.89 4.11 3.16; C 2.94 6.83 3.97; C 2.78 6.72 2.48; N 3.33 5.65 1.85; C 4.01 4.50 2.51; C 3.05 3.56 3.25; C 5.26 4.87 3.31; N 2.19 7.65 1.74; C 1.49 8.81 2.39; C 0.22 8.43 3.16; C 2.39 9.78 3.16"}}, {"copies": 3, "per_nm²": 2.0, "each_further_copy_eV": {"rev-vdW-DF2": 6.64, "r²SCAN+rVV10": 7.56, "optB88-vdW": 6.32, "RPBE": 10.59, "range": "4.27 eV, 55% of their mean size (1.24 eV without RPBE)", "signs": "agree"}, "mean_of_all_copies_eV": {"rev-vdW-DF2": 5.77, "r²SCAN+rVV10": 6.51, "optB88-vdW": 5.53, "RPBE": 9.41}, "in_rev-vdW-DF2": {"copies_by_their_bonds": {"N to 1 Co and 1 Si; N to 1 Si": 2, "N to 1 Si": 1}, "bonds_to_the_slab_Å": {"N–Co": "2.08", "N–Si": "1.84 to 1.98"}, "to_the_nearest_other_copy_Å": "3.37 to 3.42", "mean_bader_charge_e": -0.85, "work_function_eV": 3.42, "largest_move_of_a_slab_atom_Å": 0.35, "structure_Å": "C 4.57 7.58 2.58; C 4.08 6.24 3.06; N 4.34 5.77 4.24; C 5.04 6.60 5.21; C 5.83 5.69 6.15; C 4.03 7.44 6.01; N 3.26 5.53 2.18; C 2.41 4.46 2.78; C 1.48 5.00 3.86; C 3.19 3.23 3.23; C 11.16 4.46 3.01; C 10.24 3.75 2.06; N 10.35 2.46 1.80; C 11.03 1.47 2.69; C 10.27 1.34 4.01; C 12.53 1.66 2.97; N 9.26 4.50 1.36; C 8.15 4.96 2.29; C 7.48 3.79 3.00; C 8.57 6.03 3.30; C -1.47 11.74 3.16; C -1.72 10.66 2.16; N -2.90 10.10 1.97; C -3.96 10.30 3.02; C -3.50 9.74 4.37; C -5.26 9.61 2.65; N -0.63 10.24 1.36; C 0.44 9.57 2.22; C -0.16 8.48 3.10; C 1.34 10.50 3.02"}}, {"copies": 4, "per_nm²": 2.7, "each_further_copy_eV": {"rev-vdW-DF2": 8.35, "r²SCAN+rVV10": 9.4, "optB88-vdW": 7.79, "RPBE": 12.29, "range": "4.50 eV, 48% of their mean size (1.61 eV without RPBE)", "signs": "agree"}, "mean_of_all_copies_eV": {"rev-vdW-DF2": 6.41, "r²SCAN+rVV10": 7.23, "optB88-vdW": 6.1, "RPBE": 10.13}, "in_rev-vdW-DF2": {"copies_by_their_bonds": {"N to 1 Si": 3, "N to 1 Co and 1 Si; N to 1 Si": 1}, "bonds_to_the_slab_Å": {"N–Co": "2.08", "N–Si": "1.82 to 1.89"}, "to_the_nearest_other_copy_Å": "3.06 to 3.20", "mean_bader_charge_e": -0.79, "work_function_eV": 4.07, "largest_move_of_a_slab_atom_Å": 0.68, "structure_Å": "C 4.91 3.01 2.84; C 3.65 2.29 3.17; N 3.22 1.99 4.35; C 3.88 2.40 5.58; C 3.73 1.26 6.60; C 3.22 3.68 6.12; N 2.81 2.03 2.08; C 1.36 2.18 2.37; C 1.03 3.54 2.97; C 0.69 1.08 3.17; C 8.24 3.93 2.75; C 9.62 4.50 2.98; N 10.36 4.26 4.01; C 9.95 3.44 5.14; C 9.31 4.31 6.23; C 11.18 2.73 5.70; N 10.04 5.50 2.08; C 10.81 6.61 2.71; C 12.29 6.33 2.97; C 10.13 7.08 4.01; C 8.12 9.16 2.66; C 7.03 8.38 3.32; N 6.61 8.52 4.53; C 7.25 9.38 5.51; C 7.89 8.50 6.59; C 6.19 10.30 6.14; N 6.45 7.41 2.49; C 5.60 6.37 3.13; C 4.14 6.78 3.31; C 6.15 5.82 4.46; C 1.63 9.31 3.25; C 1.50 10.25 2.09; N 0.38 10.86 1.80; C -0.68 11.15 2.82; C -0.08 11.83 4.04; C -1.59 10.00 3.23; N 2.63 10.50 1.29; C 3.75 11.12 2.12; C 3.24 12.30 2.94; C 4.55 10.15 2.96"}}], "denser_layers": "With 5 copies DFT's relaxations left no such layer: one of the slab's atoms left its site (3 starts). So the last row is where the search ended, and a real layer may saturate before or after it.", "whether_the_methods_agree_on_further_copies": {"margin_eV": 0.05, "on_each_member's_sign": {"agree": 4, "disagree": 0}, "on_each_pair's_order": {"agree": 5, "disagree": 0, "too_close_to_tell": 1}}, "run_times": ["a search for a fragment's layers with the learned potential PET-MAD (279 atoms): 5,493 s on 16 vCPUs (AMD EPYC).", "anneals by molecular dynamics, and relaxations with a learned potential, and not DFT, 5 runs (171 to 279 atoms): 106 to 162 s each on one shared H100.", "relaxations with a learned potential, and not DFT, 5 runs (171 to 279 atoms): 2 to 8 s each on one shared H100.", "rev-vdW-DF2 relaxation of a slab in our DFT code, 20 runs (144 to 279 atoms): 66 to 1,326 s each on 16 vCPUs (AMD EPYC, Intel Xeon).", "a run of our DFT code that needed more memory (171 atoms): 895 s on 16 vCPUs (AMD EPYC).", "rev-vdW-DF2 single point on a slab in our DFT code, with a search for lower electronic states, 3 runs (171 to 252 atoms): 531 to 676 s each on 32 vCPUs (AMD EPYC).", "r²SCAN+rVV10 single point on a slab in our DFT code, with a search for lower electronic states, 3 runs (144 to 198 atoms): 393 to 559 s each on 16 vCPUs (AMD EPYC).", "optB88-vdW single point on a slab in our DFT code, with a search for lower electronic states, 3 runs (144 to 198 atoms): 116 to 130 s each on 16 vCPUs (AMD EPYC).", "RPBE single point on a slab in our DFT code, with a search for lower electronic states, 3 runs (144 to 198 atoms): 95 to 100 s each on 16 vCPUs (AMD EPYC).", "rev-vdW-DF2 single point on a slab in our DFT code, with a search for lower electronic states, 3 runs (144 to 198 atoms): 60 to 1,270 s each on 16 vCPUs (AMD EPYC).", "r²SCAN+rVV10 single point on a slab in our DFT code, with a search for lower electronic states, 2 runs (225 to 252 atoms): 289 to 316 s each on 32 vCPUs (AMD EPYC).", "optB88-vdW single point on a slab in our DFT code, with a search for lower electronic states, 2 runs (225 to 252 atoms): 81 to 99 s each on 32 vCPUs (AMD EPYC).", "RPBE single point on a slab in our DFT code, with a search for lower electronic states, 2 runs (225 to 252 atoms): 72 to 95 s each on 32 vCPUs (AMD EPYC)."]}